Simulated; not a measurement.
{"formula": "KSn3As3", "space_group": "Pnma", "property": "spin–orbit splittings at the band edges", "method": {"name": "r²SCAN with spin–orbit coupling", "program": "dft", "known_error": "In our tests on 11 semiconductors with no atom heavier than tellurium, r²SCAN's split-off energies were typically 5% under the measured ones (in Carrier and Wei, arXiv:cond-mat/0403409), while its gaps are usually too narrow, and its spin splittings have had only one test against measurement (Sakano et al., arXiv:1205.3005)."}, "notes": ["The bands, and so the gap, were made self-consistent with spin–orbit coupling, with no atom moved.", "The crystal has an inversion, which with time reversal keeps every level twofold, so no band's spins are split.", "Coordinates of k are in the reciprocal axes of the conventional cell."], "caution": "The crystal's structure or ground state is in some doubt; see the notes after the results.", "values": {"r²SCAN_gap_without_the_coupling_eV": 0.67, "r²SCAN_gap_with_the_coupling_eV": 0.66, "valence_top_at": "near k = (0, 0.09, 0)", "conduction_bottom_at": "near k = (0.38, 0, 0)", "valence_spin_splitting_meV": 0, "valence_spin_splitting_coefficient_α_eV_Å": 0, "conduction_spin_splitting_meV": 0, "conduction_spin_splitting_coefficient_α_eV_Å": 0}, "structure": {"cell": {"a": 10.279, "b": 4.1, "c": 19.242}, "sites": [["K", "4c", 0.2182, 0.25, 0.0426], ["Sn", "4c", 0.0145, 0.25, 0.6212], ["Sn", "4c", 0.3323, 0.25, 0.3516], ["Sn", "4c", 0.3874, 0.25, 0.7414], ["As", "4c", 0.0126, 0.25, 0.8806], ["As", "4c", 0.13, 0.25, 0.4321], ["As", "4c", 0.2762, 0.25, 0.2186]], "relaxed_in": "r²SCAN+rVV10", "starting_structure": "a calculated one from the Materials Project"}, "ground_state": {"method": "r²SCAN+rVV10", "program": "dft", "energy_above_hull_meV_per_atom": 0, "magnetic_order": "none"}, "notes_on_the_results": {"notes": ["Without the coupling, neither edge is a threefold level that lies clear of the other bands, so no split-off energy is given.", "The remaining notes are on the crystal's structure and ground state.", "At its size, the gap in r²SCAN+rVV10 is typically 20 to 40% too narrow, by our tests, and can be under half the real one."]}, "run_times": {"this_property": ["r²SCAN single point (28 atoms, 12 k-points): 20 s on 4 vCPUs (Intel Xeon 6975P-C).", "r²SCAN single point (28 atoms, 48 k-points): 15 s on 16 vCPUs (AMD EPYC).", "r²SCAN single point with band energies, 4 runs (28 atoms, 36 k-points): from 13 s (bands at 5 k-points) to 46 s (bands at 54 k-points) on 16 vCPUs (AMD EPYC), summing to 1.8 min.", "r²SCAN+SOC single point with band energies (28 atoms, 20 k-points, with a search for the band edges over many further k-points): 52 s on 16 vCPUs (AMD EPYC).", "Together these used 47 vCPU-minutes."]}}